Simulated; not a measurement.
{"formula": "Ba2LaBiO6", "space_group": "C2/m", "property": "surface energy and band edges", "of": {"face": "(0 0 1)", "terminations": ["O, with La at 0.97 Å beneath it as cut", "Ba, with 2 O at 0.25 Å beneath it as cut"]}, "method": {"name": "r²SCAN on a slab", "program": "dft"}, "notes": ["The cut breaks 9.0 Ba–O (2.71 to 3.15 Å), 6.0 La–O (2.36 Å) and 3.0 Bi–O (2.11 Å) bonds per nm², besides 12.0 Ba–O (3.46 Å) contacts, for the two new faces together.", "The slab's two sides differ, so its energy and stress are their means, and any pair of numbers is in the order of the terminations.", "The slab is bare and stoichiometric. A learned potential (PET-OMat) chose its cut.", "The values leave out spin–orbit coupling.", "The remaining notes are on the crystal's structure and ground state.", "The gap in r²SCAN is typically 20 to 30% too narrow, by our tests."], "caution": "Some of these results are doubtful; see the notes after them.", "structure": {"cell": {"a": 10.715, "b": 6.205, "c": 6.27, "beta": 125.11}, "sites": [["Ba", "4i", 0.2475, 0, 0.739], ["La", "2a", 0, 0, 0], ["Bi", "2d", 0, 0.5, 0.5], ["O", "4i", 0.266, 0, 0.1887], ["O", "8j", 0.043, 0.2613, 0.3099]], "relaxed_in": "r²SCAN", "starting_structure": "a calculated one from the Materials Project", "slab": {"atoms": 40, "thickness_A": 20.5, "surface_cell": {"a": 6.19, "b": 6.19, "gamma": 119.9}}}, "values": {"mean_surface_energy_J_per_m2": null, "ionisation_energy_eV": null, "electron_affinity_eV": null}, "ground_state": {"method": "r²SCAN", "program": "dft", "energy_above_hull_meV_per_atom": 0, "magnetic_order": "none"}, "notes_on_the_results": {"notes": ["As cut, the slab has an electric field inside, from a polar cut or from charge that passes between its sides, and it wasn't relaxed. Another termination of this face needn't have one. Such a field tilts a slab's levels, and makes its energy depend on its thickness. So its figures are unreliable, and none is given as a value."], "on_the_method": {"known_error": "None applies, since it gives no value."}}, "run_times": {"this_property": ["The learned potential PET-OMat, first guess at the structure, which DFT may not use (10 atoms): 14 s on 4 vCPUs (AMD EPYC).", "The learned potential PET-OMat, screening and relaxations of candidate slabs, 3 runs (at most 128 atoms): from 74 s (1 face) to 5.5 min (12 faces) on 16 vCPUs (Intel Xeon), summing to 8.2 min.", "r²SCAN single point, 19 runs: from 11 s (20 atoms, 54 k-points) to 8.9 min (100 atoms, 49 k-points, cell with vacuum) on 16 vCPUs (AMD EPYC), summing to 23 min.", "r²SCAN single point, 6 runs: from 7 s (10 atoms, 80 k-points) to 20 s (30 atoms, 4 k-points, cell with vacuum) on 4 vCPUs (AMD EPYC), summing to 79 s.", "r²SCAN relaxation in a fixed cell, 6 runs (cell with vacuum): from 24 s (30 atoms, 9 k-points, 6 steps) to 66 s (80 atoms, 6 k-points, 9 steps) on 16 vCPUs (AMD EPYC), summing to 4.2 min.", "r²SCAN single point with band energies, 3 runs (cell with vacuum): from 65 s (50 atoms, 16 k-points, bands at 16 k-points) to 77 s (80 atoms, 8 k-points, bands at 17 k-points) on 16 vCPUs (AMD EPYC), summing to 3.5 min.", "r²SCAN single point with band energies, 2 runs (10 atoms, bands at 1 k-point): 7 s (60 k-points) and 7 s (48 k-points) on 4 vCPUs (AMD EPYC).", "HSE06 single point with band energies (10 atoms, 60 k-points, bands at 6 k-points): 21 s on 16 vCPUs (AMD EPYC).", "HSE06 single point, 3 runs (4 k-points, cell with vacuum): from 5.3 min (30 atoms) to 90 min (60 atoms) on 16 vCPUs (AMD EPYC), summing to 1.7 h.", "Together these used 38 vCPU-hours.", "These runs were for 6 cuts of its faces together."]}}